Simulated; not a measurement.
{"formula": "Sr3MoO6", "space_group": "P2_1/c", "property": "elastic stiffness", "method": {"name": "r²SCAN, from the stresses under strains of about 1% with the atoms relaxed, at 0 K", "program": "dft", "known_error": "In our tests of r²SCAN on semiconductors and insulators without moments, the bulk modulus was typically 6% from the measured one (167 crystals), and the shear modulus 4%, mostly too high (57)."}, "notes": ["The constants are the independent ones, in Voigt's notation, with x along a and y in the plane of a and b.", "The first three moduli are a polycrystal's, as Hill's means of Reuss's and Voigt's bounds, and they give the sound speeds and the Debye temperature. The hydrostatic bulk modulus is a single crystal's, in the limit of zero pressure. The minimum conductivity is Cahill's estimate of what vibrations alone would carry in the same solid fully disordered, at high temperature, and isn't the crystal's.", "An elastically stable crystal can still have unstable vibrations.", "The remaining notes are on the crystal's structure and ground state.", "The gap in r²SCAN is typically 20 to 30% too narrow, by our tests."], "structure": {"cell": {"a": 5.809, "b": 6.07, "c": 10.154, "beta": 124.84}, "sites": [["Sr", "2a", 0, 0, 0], ["Sr", "4e", 0.2598, 0.0532, 0.7453], ["Mo", "2d", 0.5, 0, 0.5], ["O", "4e", 0.1805, 0.0465, 0.2828], ["O", "4e", 0.2752, 0.6727, 0.0449], ["O", "4e", 0.3989, 0.2369, 0.0646]], "relaxed_in": "r²SCAN", "starting_structure": "a calculated one from the Alexandria database"}, "values": {"bulk_modulus_GPa": 116, "shear_modulus_GPa": 52.0, "young_modulus_GPa": 136, "poisson_ratio": 0.3, "elastically_stable": true, "elastic_constants_GPa": {"C11": 179, "C12": 101, "C13": 73.2, "C22": 190, "C23": 65.6, "C33": 196, "C44": 55.9, "C55": 47.5, "C66": 59.4, "C15": -3.0, "C25": 16.9, "C35": -18.7, "C46": 9.9}, "density_g_per_cm3": 5.14, "hydrostatic_bulk_modulus_GPa": 116, "bulk_modulus_bounds_GPa": [116, 116], "shear_modulus_bounds_GPa": [49.7, 54.3], "universal_anisotropy_index": 0.47, "bulk_over_shear_modulus": 2.23, "young_moduli_along_x_y_z_GPa": [116, 120, 152], "linear_compressibilities_along_x_y_z_per_TPa": [2.79, 2.62, 3.23], "longitudinal_sound_speed_km_per_s": 6.0, "transverse_sound_speed_km_per_s": 3.18, "mean_sound_speed_km_per_s": 3.55, "debye_temperature_K": 432, "minimum_lattice_thermal_conductivity_W_per_m_K": 1.1}, "ground_state": {"method": "r²SCAN", "program": "dft", "energy_above_hull_meV_per_atom": 13, "magnetic_order": "none"}, "notes_on_the_results": {"notes": ["The remaining notes are on the crystal's structure and ground state.", "The crystal lies 13 meV per atom above another structure of this formula, one built by analogy with a form of Sr₃WO₆, in space group P1."]}, "run_times": {"this_property": ["r²SCAN relaxation in a fixed cell for the elastic constants, 9 runs (20 atoms, 72 k-points): from 9 s (2 steps) to 25 s (5 steps) on 16 vCPUs, summing to 2.5 min."]}}